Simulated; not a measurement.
{"formula": "BaMgF4", "space_group": "Cmc2_1", "property": "point defect", "of": {"defect": "Fe on Mg's site"}, "method": {"name": "HSE06 supercell at one k-point, with the atoms held where r²SCAN left them after a search in PBEsol, and corrected for its size", "program": "VASP 6.6.1, with our DFT code for the band gap and the permittivities, and pydefect 0.10.1 for the correction", "known_error": "Twelve levels of V to Ni in five semiconductors, none an oxide or halide, lay 0.2 eV too near the valence band on average and up to 0.75."}, "notes": ["Charges from +4 to −4 were calculated, in a supercell of 48 atoms whose images lie 9.5 Å apart. There, at one mean-value k-point, away from Γ, VASP relaxed 54 defect structures with PBEsol, and then, with r²SCAN, the best at each charge that the defect held. A relaxation stops, often at its first step in the second functional, once it is predicted to gain under 4 meV more in the first or 8 meV in the second, and that gain is counted. One that runs out of steps may have up to 50 meV left. The size correction (after Kumagai and Oba) uses a static permittivity of 8.0 to 15.4 by axis.", "An electron that might trap itself beside it wasn't sought. Only the nearest neighbours are listed, so longer bonds may be left out.", "The remaining notes are on the crystal's structure and ground state.", "The gap of a halide in r²SCAN is typically 25 to 35% too narrow, by our tests."], "caution": "Some of these results are doubtful; see the notes after them.", "structure": {"cell": {"a": 4.124, "b": 14.477, "c": 5.819}, "sites": [["Ba", "4a", 0, 0.148, 0], ["Mg", "4a", 0, 0.4141, 0.0366], ["F", "4a", 0, 0.079, 0.5453], ["F", "4a", 0, 0.3039, 0.2337], ["F", "4a", 0, 0.333, 0.772], ["F", "4a", 0, 0.4753, 0.3462]], "relaxed_in": "r²SCAN", "starting_structure": "a measured one from the Crystallography Open Database"}, "values": {"host_band_gap_eV": 9.31, "stable_charges": [2, 1, 0, -1, -3], "transition_levels": [{"charges": "+2/+1", "above_valence_band_eV": 0.35, "below_conduction_band_eV": 8.97}, {"charges": "+1/0", "above_valence_band_eV": 4.59, "below_conduction_band_eV": 4.72}, {"charges": "0/-1", "above_valence_band_eV": 8.49, "below_conduction_band_eV": 0.82}, {"charges": "-1/-3", "above_valence_band_eV": 8.74, "below_conduction_band_eV": 0.58}]}, "ground_state": {"method": "r²SCAN", "program": "our DFT code", "energy_above_hull_meV_per_atom": 4, "magnetic_order": "none"}, "notes_on_the_results": {"notes": ["VASP then ran HSE06 on eight of the defect's structures and on the perfect cell, with the atoms held. Those are the states that were stable in r²SCAN or might become so, with any other spin that lay lowest in PBEsol but that neither of the two could hold, and the hybrid hasn't tested any other charge. The valence-band top is the perfect cell's highest level, moved by r²SCAN's step from its k-point to the true top, and the gap of 9.3 eV is HSE06's by our DFT code.", "As the Fermi level rises through the gap, the defect's charge goes from +2 to +1, then 0, then −1, then −3. (+2/+1) lies 0.35 eV above the valence-band top and 8.97 eV below the conduction-band bottom. (+1/0) lies 4.59 eV above the valence-band top and 4.72 eV below the conduction-band bottom. (0/−1) lies 8.49 eV above the valence-band top and 0.82 eV below the conduction-band bottom. (−1/−3) lies 8.74 eV above the valence-band top and 0.58 eV below the conduction-band bottom. It takes more than one electron at once (negative U), and there the charge −2 lies 0.47 eV higher.", "At a charge of 0, with four unpaired electrons and 95% of the atoms' spin on one Fe, it has 6 F at 1.98 to 2.16 Å, where Mg had 6 F at 1.94 to 2.07 Å. At a charge of −1, with three unpaired electrons and 97% of the atoms' spin on one Fe, it has 5 F at 2.04 to 2.47 Å, where Mg had 6 F at 1.94 to 2.07 Å (of which 1 F is now 2.50 Å away), and lies 0.4 Å off the site. At a charge of +1, with five unpaired electrons and 89% of the atoms' spin on one Fe, it has 6 F at 1.89 to 1.98 Å, where Mg had 6 F at 1.94 to 2.07 Å. At a charge of +2, with four unpaired electrons and 90% of the atoms' spin on one Fe, it has 6 F at 1.76 to 1.95 Å, where Mg had 6 F at 1.94 to 2.07 Å. At a charge of −3, with three unpaired electrons and 97% of the atoms' spin on one Fe, it has 4 F at 2.17 to 2.41 Å, where Mg had 6 F at 1.94 to 2.07 Å (of which 2 F are now 3.51 to 3.59 Å away), and lies 1.1 Å off the site, and one F atom has moved 2.7 Å off its site.", "In HSE06 some of the charge is in a band at a charge of +4, so that state is left out.", "Where this defect's charge is −2 or −3, an atom has left its site, or a carrier lies some way off, so the defect has no clear centre. The size correction's point charge is then put at whichever of several places, among the defect's parts, makes the correction largest. One point charge describes so extended a defect only roughly, so those energies and their levels are less sure.", "At a charge of +2, −3 and −4 at least one starting structure didn't settle, or rearranged the whole cell, and is left out. Where Fe has a partly filled d or f shell, its levels are less sure, since its structures and spins come from semilocal functionals, and a hybrid too can misplace such a shell.", "In the study in r²SCAN, the last hole at a charge of +2 is bound hardly more deeply, if at all, than one that traps itself in the perfect crystal, which gains 1.96 eV with its self-interaction avoided. So it may belong or pass to the host, and that charge may not be stable. HSE06 often makes so wide a gap too narrow, by a few tenths of an eV or, in the widest, by over 2 eV, so levels may lie further from one edge or both than is given, and one just inside the true gap may be missed."]}, "run_times": {"this_property": ["Our DFT code, r²SCAN single point (12 atoms, 48 k-points): 9 s on 4 vCPUs (AMD EPYC).", "Our DFT code, HSE06 single point with band energies (12 atoms, 36 k-points, bands at 3 k-points): 46 s on 16 vCPUs (AMD EPYC).", "Our DFT code, r²SCAN single point with band energies (12 atoms, 135 k-points, bands at 4 k-points): 18 s on 4 vCPUs (AMD EPYC).", "Our DFT code, r²SCAN DFPT Γ-point phonons, permittivity and Born charges with their ground state (12 atoms, 48 k-points, further k-points of its own for the field's response): 18 s on 16 vCPUs (AMD EPYC).", "pydefect, finite-size charge corrections, 66 runs: 2 to 3 s each on 4 vCPUs, summing to 2.6 min.", "Its runs, timed or not, include those on the perfect crystal, and the semilocal search for the defect's structures."]}}